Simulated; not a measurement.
{"formula": "SmZn2Al2", "space_group": "I4/mmm", "property": "electric field gradients and quadrupole couplings", "method": {"name": "r²SCAN", "program": "our DFT code", "known_error": "In our tests on 74 crystals, 83 quadrupole couplings of various elements lay typically 10% from the measured ones, and within 25% four times in five, though small ones can be far off."}, "notes": ["The gradients are for atoms at rest. Vzz is the tensor's principal value of largest size. A coupling is the size of eQVzz/h, for the isotope's tabulated quadrupole moment Q (Stone, IAEA, INDC(NDS)-0833, 2021).", "In our tests on five metals of lanthanides with 4f in the core, each relaxed in both codes, our DFT code's and VASP's gradients at atoms other than the lanthanide and Pt differed by up to a quarter, and small ones and their asymmetries by more.", "Any hyperfine field from the 4f moments of Sm is left out.", "The remaining notes are on the crystal's structure and ground state.", "Sm is calculated as trivalent, with its 4f electrons held in the core, so their moment and levels are left out. Its PAW file is pslibrary's, regenerated with an added f projector that was set by agreement with VASP."], "caution": "Some of these results are doubtful; see the notes after them.", "values": {"sites": {"Sm": {"Vzz_1e21_V_per_m2": null}, "Zn": {"Vzz_1e21_V_per_m2": -0.37, "asymmetry": 0.0, "isotope": "67Zn", "quadrupole_coupling_size_MHz": 1.08, "highest_NQR_line_MHz": 0.324}, "Al": {"Vzz_1e21_V_per_m2": -1.51, "asymmetry": 0.0, "Vzz_axis": "along c", "isotope": "27Al", "quadrupole_coupling_size_MHz": 5.36, "highest_NQR_line_MHz": 1.61}}}, "structure": {"cell": {"a": 4.134, "c": 10.87}, "sites": [["Sm", "2a", 0, 0, 0], ["Zn", "4e", 0, 0, 0.3897], ["Al", "4d", 0, 0.5, 0.25]], "relaxed_in": "r²SCAN", "starting_structure": "a calculated one from the Materials Project"}, "ground_state": {"method": "r²SCAN", "program": "our DFT code", "energy_above_hull_meV_per_atom": 0, "magnetic_order_without_4f_moments": "none"}, "notes_on_the_results": {"notes": ["In 10²¹ V/m², Vzz comes out as +7.01 (asymmetry 0.00) at Sm. That isn't given as a value, since the 4f electrons are frozen as a round shell, which leaves out their own gradient.", "By Löwdin's projections, Al's p orbital along the axis of Vzz holds 1.07 electrons, and the two across it 0.83 each on average. These counts move charge from anions to cations, so they compare only between sites with like neighbours, and to about 0.03 electron. In our tests such counts followed large changes of a gradient, but not always those of about 10%.", "At Zn, a coarser mesh of k-points may change the gradient by up to a quarter, or by 0.04 × 10²¹ V/m² where it is small."]}, "run_times": {"this_property": ["Our DFT code, r²SCAN single point with electric field gradients, 2 runs (5 atoms): 13 s (2,025 k-points) and 23 s (4,608 k-points) on 4 vCPUs (AMD EPYC).", "Our DFT code, r²SCAN single point (5 atoms, 972 k-points): 10 s on 4 vCPUs (AMD EPYC).", "Together these used 3.1 vCPU-minutes."]}}